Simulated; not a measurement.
{"material": "amorphous In₇₂Si₂₂Ge₆ oxide", "nominal_atomic_percent": {"Ge": 2.27, "In": 27.27, "O": 62.12, "Si": 8.33}, "how_its_cells_were_made": "The learned potential PET-MAD-S 1.6 cooled 6 melts of about 102 atoms (starting temperature 3400 to 4400 K) at 74 to 96 K/ps, with its pressure corrected to DFT's, to 45% of their starting temperature, and then to 300 K in a few ps. VASP, in r²SCAN+rVV10 without spin, then relaxed each glass's atoms and volume at 0 K. Springs kept the hot anions from pairing. So fast a quench leaves more disorder than a real glass has, and the composition may really crystallise or unmix.", "cell": "Number 1 of 6. One cell's values scatter about the glass's.", "atoms_in_the_cell": {"Ge": 2, "In": 28, "O": 64, "Si": 9}, "structure": {"method": "A learned potential's quench, last relaxed in r²SCAN+rVV10 by our DFT code.", "cubic_cell_side_angstrom": 11.018, "positions_angstrom": {"Ge": [[7.22, 9.66, 0.08], [2.64, 10.92, 5.88]], "In": [[4.0, 8.86, 3.56], [8.66, 6.87, 6.16], [2.1, 2.8, 7.66], [9.49, 8.77, 8.78], [1.41, 7.37, 10.39], [5.0, 0.15, 1.61], [8.94, 3.56, 8.52], [9.52, 6.0, 0.36], [0.38, 6.0, 7.16], [5.33, 6.24, 4.87], [6.23, 3.68, 2.62], [7.46, 7.07, 2.46], [10.24, 9.03, 2.05], [9.74, 1.5, 3.12], [6.57, 4.77, 10.69], [7.45, 10.22, 4.19], [3.92, 2.92, 0.41], [0.05, 1.1, 10.83], [3.79, 2.41, 4.37], [3.73, 10.97, 9.22], [0.77, 6.85, 3.65], [9.08, 4.75, 3.92], [4.96, 7.43, 0.26], [3.53, 5.75, 2.41], [0.21, 0.19, 7.97], [10.38, 9.56, 5.44], [7.5, 0.32, 8.0], [3.47, 5.37, 8.18]], "O": [[2.55, 1.64, 5.99], [10.37, 7.88, 7.03], [9.32, 10.53, 3.05], [7.42, 6.32, 4.54], [5.24, 3.4, 9.87], [1.76, 3.24, 0.94], [7.61, 1.3, 3.84], [0.02, 2.98, 9.96], [3.1, 6.73, 0.55], [7.73, 9.7, 9.44], [5.54, 1.15, 8.47], [1.96, 2.6, 3.48], [10.44, 6.0, 4.98], [8.56, 4.68, 10.2], [6.9, 3.48, 7.9], [5.49, 9.39, 0.04], [5.51, 1.85, 5.42], [1.03, 8.6, 1.09], [2.87, 7.11, 3.92], [1.23, 0.19, 1.17], [7.93, 4.97, 2.2], [1.22, 10.11, 6.51], [8.18, 8.84, 1.26], [6.54, 10.31, 6.37], [6.93, 6.72, 0.39], [5.32, 8.56, 8.04], [1.5, 5.13, 2.69], [8.13, 1.76, 6.31], [0.54, 5.4, 10.97], [7.2, 3.7, 4.54], [4.19, 3.38, 7.57], [10.49, 2.19, 7.4], [10.58, 3.35, 2.44], [5.83, 9.92, 3.01], [10.28, 7.53, 10.17], [4.74, 2.11, 2.41], [9.81, 6.91, 2.25], [7.06, 2.87, 0.78], [2.48, 3.98, 9.66], [4.99, 8.41, 5.41], [5.3, 7.13, 2.75], [3.38, 9.72, 1.75], [8.3, 1.68, 9.59], [5.22, 6.3, 9.38], [4.89, 4.64, 1.17], [9.35, 10.41, 7.34], [1.9, 4.64, 6.82], [3.95, 0.94, 11.0], [10.4, 0.68, 5.16], [10.65, 10.41, 9.76], [0.42, 8.84, 3.82], [3.88, 10.32, 7.08], [9.54, 5.12, 7.34], [4.53, 4.52, 3.94], [8.55, 8.68, 4.95], [7.02, 0.35, 0.56], [9.85, 3.08, 4.86], [7.49, 7.11, 7.89], [1.93, 6.77, 8.49], [2.53, 9.53, 10.26], [9.36, 1.45, 0.96], [3.31, 10.7, 4.34], [5.1, 6.12, 6.93], [1.95, 1.07, 8.78]], "Si": [[5.91, 7.02, 8.06], [5.51, 2.82, 8.36], [9.78, 1.94, 5.96], [1.16, 3.55, 2.52], [5.22, 9.41, 6.65], [2.07, 9.86, 0.81], [7.95, 1.67, 0.18], [7.02, 2.19, 5.09], [1.14, 3.98, 10.58]]}}, "density": {"method": "The volume that VASP's r²SCAN+rVV10 gave after the learned potential's quench.", "known_error": "It was 4% from the measured density (root mean square) in 45 oxide glasses and dense films.", "g_per_cm3": 5.76}, "thermal_conductivity": {"method": "Calculated by the harmonic theory of Allen and Feldman, in r²SCAN+rVV10 without spin, by our plane-wave PAW DFT code. That relaxed the cell's atoms again at its volume, to 0.003 eV/Å, and found its force constants by perturbation theory, at 500 eV and Γ. They were interpolated to 4×4×4 wavevectors, with the long-ranged forces of the Born charges. A mode's diffusivity sums its couplings to the others by the heat flux, and we gave that sum's delta function a Gaussian's standard deviation of 1.1 meV, which is four spacings of the lower half of the modes. The modes have Bose–Einstein statistics, and the structure is frozen at every temperature. Anharmonicity, the long free paths of sound waves, any electrons' heat and a film's interfaces are left out.", "known_error": "It usually reads low, and it failed its check on films. For about 55 bulk oxide glasses at room temperature, it gave a median 0.8 of the measured value, and 0.65 to 1.1 for eight in ten. About a quarter of those were measured as diffusivities, which we multiplied by our own heat capacities. For 19 oxide and nitride films the median was 0.8 too, but that range was 0.5 to 1.6, and it predicted the changes between one laboratory's films no better than assuming none. In–Zn and In–Ga–Zn oxides read 0.45 to 0.75, and no oxide of Hf or Zr could be checked. Other temperatures are nearly unchecked, and the cold values can be much lower still, as Si₃N₄'s was at 100 K.", "at_300_k_w_per_m_k": 0.676, "along_x_y_and_z_at_300_k_w_per_m_k": [0.695, 0.68, 0.654], "by_temperature_w_per_m_k": {"100 K": 0.402, "150 K": 0.518, "200 K": 0.592, "250 K": 0.642, "300 K": 0.676, "400 K": 0.718, "500 K": 0.741, "600 K": 0.756}}, "dielectric_response": {"method": "Perturbation theory in r²SCAN+rVV10 by our DFT code, on a shifted 2×2×2 mesh, with the ions' part from the harmonic modes at Γ. One soft mode can dominate that part in a cell.", "known_error": "These weren't themselves checked against measurements. In 356 oxide cells both constants were a median 2% above those of a method in VASP, whose static constant erred by about 25% against measured oxides. That one was 1.6 to 1.8 times too high for five of nine films with much La or Zr, and only 0.4 to 0.6 of the four highest measured constants, those of Nb₂O₅, SrTa₂O₆, LaLuO₃ and a bismuth borate.", "electronic_dielectric_constant": 3.81, "static_dielectric_constant": 13.2, "mean_born_charges_e": {"Ge": 3.32, "In": 3.26, "O": -1.99, "Si": 3.25}}, "run_times": ["r²SCAN+rVV10 relaxation, perturbation theory with a field and Allen–Feldman sums in our DFT code (103 atoms): 680 s on 16 vCPUs (AMD EPYC)."]}